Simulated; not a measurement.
{"material": "amorphous Al₇₈Si₁₇Sr₅ oxide", "nominal_atomic_percent": {"Al": 30.47, "O": 60.94, "Si": 6.64, "Sr": 1.95}, "how_its_cells_were_made": "The learned potential PET-MAD-S 1.6 cooled 6 melts of about 98 atoms (starting temperature 3100 to 3600 K) at 67 to 80 K/ps, with its pressure corrected to DFT's, to 45% of their starting temperature, and then to 300 K in a few ps. VASP, in r²SCAN+rVV10 without spin, then relaxed each glass's atoms and volume at 0 K. Springs kept the hot anions from pairing. So fast a quench leaves more disorder than a real glass has, and the composition may really crystallise or unmix.", "cell": "Number 2 of 6. One cell's values scatter about the glass's.", "atoms_in_the_cell": {"Al": 30, "O": 59, "Si": 6, "Sr": 2}, "structure": {"method": "A learned potential's quench, last relaxed in r²SCAN+rVV10 by our DFT code.", "cubic_cell_side_angstrom": 10.487, "positions_angstrom": {"Al": [[9.86, 6.58, 7.23], [8.4, 2.91, 8.64], [3.37, 5.06, 0.17], [7.82, 8.01, 0.45], [7.79, 3.44, 0.85], [4.17, 9.7, 9.34], [6.45, 5.56, 9.33], [6.78, 9.48, 5.5], [5.05, 1.57, 7.24], [0.2, 1.52, 9.55], [9.03, 5.77, 2.06], [4.69, 2.93, 1.79], [8.69, 4.17, 5.67], [6.49, 8.68, 8.38], [7.79, 0.79, 7.25], [4.15, 6.07, 4.65], [2.85, 7.08, 2.52], [3.5, 2.33, 9.41], [7.01, 9.68, 2.95], [9.42, 9.72, 8.91], [0.84, 8.65, 6.9], [1.83, 0.09, 0.36], [4.34, 4.75, 7.46], [6.77, 6.41, 6.29], [8.75, 0.56, 1.03], [0.72, 6.11, 4.53], [4.28, 0.62, 4.29], [6.31, 7.25, 3.21], [6.18, 1.17, 9.91], [3.88, 3.23, 4.59]], "O": [[1.97, 1.66, 9.98], [7.9, 9.69, 8.09], [1.39, 3.28, 7.13], [0.35, 5.59, 8.26], [7.58, 3.88, 4.39], [4.52, 7.13, 3.12], [7.36, 8.4, 4.16], [10.4, 1.93, 5.2], [4.7, 8.36, 8.3], [4.35, 1.83, 5.63], [0.55, 10.12, 9.62], [4.03, 7.35, 5.9], [2.3, 8.43, 7.73], [5.74, 10.19, 4.08], [9.2, 4.09, 1.6], [0.36, 10.24, 6.56], [2.39, 6.07, 3.97], [3.97, 4.62, 5.76], [10.12, 6.18, 3.27], [6.44, 3.47, 2.0], [5.9, 9.92, 9.77], [4.83, 2.02, 0.19], [0.16, 10.08, 3.96], [1.74, 8.43, 2.59], [4.85, 4.38, 3.5], [3.0, 9.37, 0.04], [8.46, 5.82, 6.46], [9.12, 6.91, 0.75], [6.01, 5.45, 7.58], [7.03, 7.29, 9.47], [4.37, 3.12, 8.05], [10.26, 3.26, 9.17], [10.18, 1.46, 0.74], [10.02, 8.13, 8.11], [8.45, 3.0, 6.9], [3.25, 3.75, 1.31], [4.21, 1.96, 3.17], [2.31, 4.13, 9.43], [7.63, 4.21, 9.68], [6.69, 8.37, 1.76], [6.11, 6.05, 4.7], [8.45, 0.16, 5.61], [6.7, 8.09, 6.66], [5.03, 5.19, 10.2], [4.02, 0.76, 8.49], [8.1, 0.39, 2.57], [8.69, 9.52, 0.09], [3.36, 6.06, 8.09], [0.44, 7.2, 5.92], [2.09, 3.14, 4.47], [6.14, 0.24, 6.63], [7.65, 1.77, 0.24], [6.71, 1.87, 8.34], [2.57, 6.38, 0.95], [2.82, 10.18, 4.35], [10.48, 4.49, 5.31], [9.25, 1.14, 8.51], [1.76, 0.49, 2.05], [7.21, 5.81, 2.53]], "Si": [[0.98, 4.13, 8.49], [0.93, 3.14, 5.57], [1.66, 9.9, 3.27], [6.51, 4.53, 3.38], [10.06, 0.33, 5.28], [3.58, 7.5, 7.42]], "Sr": [[0.93, 7.57, 10.24], [1.04, 2.98, 2.06]]}}, "density": {"method": "The volume that VASP's r²SCAN+rVV10 gave after the learned potential's quench.", "known_error": "It was 4% from the measured density (root mean square) in 45 oxide glasses and dense films.", "g_per_cm3": 3.02}, "thermal_conductivity": {"method": "Calculated by the harmonic theory of Allen and Feldman, in r²SCAN+rVV10 without spin, by our plane-wave PAW DFT code. That relaxed the cell's atoms again at its volume, to 0.003 eV/Å, and found its force constants by perturbation theory, at 500 eV and Γ. They were interpolated to 4×4×4 wavevectors, with the long-ranged forces of the Born charges. A mode's diffusivity sums its couplings to the others by the heat flux, and we gave that sum's delta function a Gaussian's standard deviation of 1.6 meV, which is four spacings of the lower half of the modes. The modes have Bose–Einstein statistics, and the structure is frozen at every temperature. Anharmonicity, the long free paths of sound waves, any electrons' heat and a film's interfaces are left out.", "known_error": "It usually reads low, and it failed its check on films. For about 55 bulk oxide glasses at room temperature, it gave a median 0.8 of the measured value, and 0.65 to 1.1 for eight in ten. About a quarter of those were measured as diffusivities, which we multiplied by our own heat capacities. For 19 oxide and nitride films the median was 0.8 too, but that range was 0.5 to 1.6, and it predicted the changes between one laboratory's films no better than assuming none. In–Zn and In–Ga–Zn oxides read 0.45 to 0.75, and no oxide of Hf or Zr could be checked. Other temperatures are nearly unchecked, and the cold values can be much lower still, as Si₃N₄'s was at 100 K.", "at_300_k_w_per_m_k": 1.23, "along_x_y_and_z_at_300_k_w_per_m_k": [1.22, 1.26, 1.22], "by_temperature_w_per_m_k": {"100 K": 0.51, "150 K": 0.777, "200 K": 0.978, "250 K": 1.13, "300 K": 1.23, "400 K": 1.38, "500 K": 1.46, "600 K": 1.51}}, "dielectric_response": {"method": "Perturbation theory in r²SCAN+rVV10 by our DFT code, on a shifted 2×2×2 mesh, with the ions' part from the harmonic modes at Γ. One soft mode can dominate that part in a cell.", "known_error": "These weren't themselves checked against measurements. In 356 oxide cells both constants were a median 2% above those of a method in VASP, whose static constant erred by about 25% against measured oxides. That one was 1.6 to 1.8 times too high for five of nine films with much La or Zr, and only 0.4 to 0.6 of the four highest measured constants, those of Nb₂O₅, SrTa₂O₆, LaLuO₃ and a bismuth borate.", "electronic_dielectric_constant": 2.65, "static_dielectric_constant": 8.1, "mean_born_charges_e": {"Al": 2.71, "O": -1.79, "Si": 3.23, "Sr": 2.49}}, "run_times": ["r²SCAN+rVV10 relaxation, perturbation theory with a field and Allen–Feldman sums in our DFT code (97 atoms): 386 s on 16 vCPUs (AMD EPYC)."]}